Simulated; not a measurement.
{"formula": "SrGeSe2", "space_group": "Pmc2_1", "property": "orbital make-up of the electronic states", "method": {"name": "r²SCAN+rVV10, with Löwdin's projections of the states", "program": "our DFT code", "known_error": "In our tests on 61 crystals, our DFT code and VASP agreed within 0.05 eV on a centre and 1 point on a share nine times in ten, but another choice of orbitals often changes a share by 10 to 60% of itself, and typically moves a centre by 0.1 eV, or by 0.3 for an early metal's d and 0.7 for a metal's p."}, "notes": ["Our DFT code projects the states on free atoms' orbitals, made orthogonal by Löwdin's method, and our own script averages over energy, so counts and shares are approximate.", "A shell's centre is the mean energy of the middle 80% of its filled states, over all its element's atoms, and its marks are the means around their 10% and 90% points. Its count includes its share of the bonds, so a formally empty shell has one too.", "Energies are from the valence-band top, and states are counted down to −17 eV. A shell may have gaps between its marks, so its centre is a mean and needn't be a level. Weight in a distant band can pull a mark far out, and the centre too.", "The shares of the highest filled and the lowest empty state are means over any states that are degenerate with them. Those within 0.3 eV can differ, since a flatter band nearby can outweigh that state.", "The rest of the states lies in shells that aren't named, such as most elements' outer s, or in no orbital, as between the atoms. Most metals' empty p shells aren't projected on, so their neighbours' counts and shares take in part of that weight.", "The empty d shell of Sr is projected on for the shares, and not for the counts.", "The d shell of Sr is wide enough to take in part of the neighbours' states, so its weight in the filled states can be too high.", "These states are calculated without spin–orbit coupling, which would split Se 4p."], "caution": "The crystal's structure or ground state is in some doubt; see the notes after the results.", "values": {"filled_shells": {"Ge 4s": {"electrons_per_atom": 1.7, "centre_eV": -7.04, "lower_mark_eV": -11.6, "upper_mark_eV": -1.0}, "Ge 4p": {"electrons_per_atom": 2.2, "centre_eV": null, "lower_mark_eV": null, "upper_mark_eV": -0.7}, "Se 4p": {"electrons_per_atom": 4.8, "centre_eV": -2.23, "lower_mark_eV": -4.7, "upper_mark_eV": -0.8}}, "shares_within_0.3_eV_of_the_valence_band_top_percent": {"Se 4p": 59, "Ge 4s": 17, "Ge 4p": 16, "Sr 4d": 4, "the rest": 3}, "shares_within_0.3_eV_of_the_conduction_band_bottom_percent": {"Ge 4p": 67, "Se 4p": 9, "Sr 4d": 6, "Ge 4s": 3, "the rest": 15}, "shares_of_the_highest_filled_state_percent": {"Se 4p": 59, "Ge 4s": 22, "Ge 4p": 12, "Sr 4d": 3, "the rest": 3}, "shares_of_the_lowest_empty_state_percent": {"Ge 4p": 70, "Se 4p": 9, "Sr 4d": 5, "the rest": 15}}, "structure": {"cell": {"a": 4.204, "b": 4.282, "c": 11.469}, "sites": [["Sr", "2a", 0, 0.2165, 0], ["Ge", "2b", 0.5, 0.3665, 0.2294], ["Se", "2a", 0, 0.2639, 0.718], ["Se", "2b", 0.5, 0.2851, 0.4377]], "relaxed_in": "r²SCAN+rVV10", "starting_structure": "a calculated one from the Open Quantum Materials Database"}, "ground_state": {"method": "r²SCAN+rVV10", "program": "our DFT code", "energy_above_hull_meV_per_atom": 42, "magnetic_order": "none"}, "notes_on_the_results": {"notes": ["Part of Ge 4p lies far down, among the s bands, which pull its lower mark down to −10.8 eV, and can pull its centre too, which comes out at −3.40 eV, so neither is given as a value.", "The remaining notes are on the crystal's structure and ground state.", "At its size, the gap in r²SCAN+rVV10 is typically 20 to 40% too narrow, by our tests, and can be under half the real one."]}, "run_times": {"this_property": ["Our DFT code, r²SCAN+rVV10 single point with density of states, 2 runs (8 atoms, 108 k-points, 845-point k-mesh for the density of states): 26 to 27 s each on 16 vCPUs (AMD EPYC).", "Of these, the runs added for the analysis of the shells (methods run: r²SCAN+rVV10) used 6.9 vCPU-minutes.", "Of these, the runs added for the analysis of the band edges (methods run: r²SCAN+rVV10) used 7.2 vCPU-minutes.", "A calculation may also rest on runs that weren't added for it."]}}